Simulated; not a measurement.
{"formula": "MnGa2Br8", "space_group": "C2/m", "property": "electric field gradients and quadrupole couplings", "method": {"name": "r²SCAN+U+rVV10 (U = 1.7 eV on Mn)", "program": "dft", "known_error": "In our tests on 74 crystals, none a known magnet or with a U, 83 quadrupole couplings lay typically 10% from the measured ones, but small ones can be far off, and in four salts with nearly degenerate d orbitals Fe's Mössbauer splittings were mostly 1.6 to 3 times too large."}, "notes": ["The gradients are for atoms at rest. Vzz is the tensor's principal value of largest size. A coupling is the size of eQVzz/h, for the isotope's tabulated quadrupole moment Q (Stone, IAEA, INDC(NDS)-0833, 2021). A site's number counts its element's sites in the structure's order.", "The gradients are those of the magnetic state, whose order, uneven filling of the orbitals or slight distortion can give a site a gradient or an asymmetry that the structure's symmetry forbids. Where it makes a site's atoms differ, the largest is given. An NQR line leaves out the hyperfine field of that order, which would split it.", "The remaining notes are on the crystal's structure and ground state.", "In our tests on five chlorides and bromides, the gap in r²SCAN with a U was up to 1.5 eV too narrow.", "r²SCAN+U+rVV10 can choose the wrong magnetic order, or give one to a crystal that really has none."], "values": {"sites": {"Mn": {"Vzz_1e21_V_per_m2": 1.63, "asymmetry": 0.41, "isotope": "55Mn", "quadrupole_coupling_size_MHz": 13.0, "highest_NQR_line_MHz": 3.79}, "Ga": {"Vzz_1e21_V_per_m2": -3.94, "asymmetry": 0.62, "isotope": "69Ga", "quadrupole_coupling_size_MHz": 16.3, "highest_NQR_line_MHz": 8.65}, "Br1": {"Vzz_1e21_V_per_m2": 38.1, "asymmetry": 0.39, "Vzz_axis": "towards a neighbouring Ga", "isotope": "79Br", "quadrupole_coupling_size_MHz": 284, "highest_NQR_line_MHz": 146}, "Br2": {"Vzz_1e21_V_per_m2": 45.8, "asymmetry": 0.02, "Vzz_axis": "towards a neighbouring Ga", "isotope": "79Br", "quadrupole_coupling_size_MHz": 342, "highest_NQR_line_MHz": 171}, "Br3": {"Vzz_1e21_V_per_m2": 31.7, "asymmetry": 0.78, "Vzz_axis": "towards a neighbouring Ga", "isotope": "79Br", "quadrupole_coupling_size_MHz": 236, "highest_NQR_line_MHz": 130}}}, "structure": {"cell": {"a": 13.346, "b": 8.036, "c": 6.313, "beta": 92.99}, "sites": [["Mn", "2a", 0, 0, 0], ["Ga", "4i", 0.1782, 0, 0.6227], ["Br", "4i", 0.1747, 0, 0.2501], ["Br", "4i", 0.3428, 0, 0.7417], ["Br", "8j", 0.086, 0.2266, 0.7558]], "relaxed_in": "r²SCAN+U+rVV10 (U = 1.7 eV on Mn)", "starting_structure": "a calculated one, made by putting other elements into a structure from the Materials Project or the Crystallography Open Database and relaxing it with the learned potential PET-OMat"}, "ground_state": {"method": "r²SCAN+U+rVV10", "program": "dft", "energy_above_hull_meV_per_atom": 0, "magnetic_order": "antiferromagnetic"}, "notes_on_the_results": {"notes": ["By Löwdin's projections, Br1's p orbital along the axis of Vzz holds 1.56 electrons, and the two across it 1.90 each on average; Br2's p orbital along the axis of Vzz holds 1.52 electrons, and the two across it 1.91 each on average; Br3's p orbital along the axis of Vzz holds 1.58 electrons, and the two across it 1.88 each on average. These counts move charge from anions to cations, so they compare only between sites with like neighbours, and to about 0.03 electron. In our tests such counts followed large changes of a gradient, but not always those of about 10%."]}, "run_times": {"this_property": ["r²SCAN+U+rVV10 single point with electric field gradients (22 atoms, 72 k-points, spin-polarised): 42 s on 16 vCPUs (Intel Xeon).", "r²SCAN+U+rVV10 single point (22 atoms, 72 k-points, spin-polarised): 67 s on 16 vCPUs (Intel Xeon).", "Together these used 29 vCPU-minutes."]}}